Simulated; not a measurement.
{"formula": "EuC6", "space_group": "P6_3/mmc", "property": "phonon-limited electrical resistivity", "method": {"name": "Harmonic phonons and their coupling to each spin's electrons by linear response in PBEsol, without spin–orbit coupling, and then the Boltzmann equation with the spins held in the ground state's order, whose result our own script scales to the converged plasma energies", "program": "dft", "known_error": "It leaves out magnons and disorder of the spins, and in our tests it gave 0.24 to 0.79 times the measured resistivities of seven magnets that are ordered at 300 K, and Fe's current a polarisation of 21%, against 77% measured in a film (arXiv:2412.20531), but no crystal in those tests has f electrons among its bands."}, "notes": ["The mesh of phonons stands for a supercell 13 Å wide.", "The resistivity that is given without an axis is the inverse of the conductivity's mean over directions, any mean free path is a mean too, and each plasma energy a root mean square.", "Magnons and disorder of the spins are left out. They add to the resistivity and mix the two spins' currents, the more so the nearer the ordering temperature is, which isn't calculated here. PBEsol treats the f electrons of Eu as ordinary band electrons, which is wrong where they are nearly localised.", "A magnet's phonons are interpolated plainly, with no correction from the mesh for the Fermi surface, which can put λ a fifth or more off.", "These numbers are for spins that are held in order, which can itself make directions differ. If the real crystal orders only below 300 K, or not at all, then at 300 K its current isn't polarised, and any disordered moments may scatter more than the phonons do.", "It's in PBEsol since we don't run r²SCAN's linear response on magnets.", "The remaining notes are on the crystal's structure and ground state.", "r²SCAN puts Eu's filled 4f levels too high, which narrows the gap of a compound of divalent Eu or closes it, and its volume can be 5% too small.", "r²SCAN can choose the wrong magnetic order in a metal."], "caution": "Some of these results are doubtful; see the notes after them.", "structure": {"cell": {"a": 4.316, "c": 9.551}, "sites": [["Eu", "2c", "1/3", "2/3", 0.25], ["C", "12i", 0.3335, 0, 0]], "relaxed_in": "r²SCAN", "starting_structure": "a calculated one from the Materials Project"}, "values": {"resistivity_300K_microohm_cm": 37, "resistivity_by_axis_300K_microohm_cm": {"a": 26, "c": 240}, "current_weighted_mean_free_path_300K_nm": 4.5, "size_of_the_currents_spin_polarisation_percent": 0, "carriers_by_spin": {"each": {"plasma_energy_eV": 3.2, "states_at_fermi_level_per_eV_per_atom": 0.13, "electron_phonon_coupling_lambda": 0.64, "transport_electron_phonon_coupling": 0.8}}}, "measured": ["The measured Néel temperature is 42 K (quoted by Lamura et al., Carbon, 2012).", "Measured: resistivity 50 μΩ cm (stage-1 graphite intercalation compound, in the basal plane, 298 K)."], "ground_state": {"method": "r²SCAN", "program": "dft", "energy_above_hull_meV_per_atom": 0, "magnetic_order": "antiferromagnetic"}, "notes_on_the_results": {"notes": ["The values aren't for the structure given, but for the one to which it relaxes again in PBEsol, where its volume is 2.4% smaller and its cell's proportions change by 3%. The moments within its atoms' spheres are 2% below the ground state's.", "The two spins conduct alike along every direction, so the current isn't polarised.", "Any mean free path isn't scaled to the converged plasma energies, and its convergence wasn't checked. With an eighth of the points on the mesh for the Fermi surface, the resistivity differs by up to 7%. For any spin that carries much of the current, the full mesh's density of states is within 3% of the converged one. The phonons' own mesh wasn't refined. The phonons were calculated directly at none of the wavevectors that would double the magnetic cell, so an instability there could be missed."]}, "run_times": {"this_property": ["PBEsol single point (28 atoms, 36 k-points, spin-polarised): 11 s on 4 vCPUs (Intel Xeon).", "PBEsol single point (28 atoms, 441 k-points, spin-polarised): 24 s on 16 vCPUs (Intel Xeon).", "PBEsol relaxation (28 atoms, 162 k-points, spin-polarised, 7 steps): 12 s on 16 vCPUs (AMD EPYC).", "PBEsol DFPT electron–phonon coupling with its ground state and Boltzmann resistivity (28 atoms, 243 k-points, 9-point q-mesh, 4,608-point fine k- and q-mesh, spin-polarised): 5.7 h on 60 vCPUs (Intel Xeon).", "Together these used 343 vCPU-hours."]}}